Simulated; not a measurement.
{"formula": "Cr2ZnN", "space_group": "R3m", "property": "electric field gradients and quadrupole couplings", "method": {"name": "r²SCAN", "program": "dft", "known_error": "In our tests on 74 crystals, none a known magnet or with a U, 83 quadrupole couplings lay typically 10% from the measured ones, but small ones can be far off, and in four salts with nearly degenerate d orbitals Fe's Mössbauer splittings were mostly 1.6 to 3 times too large."}, "notes": ["The gradients are for atoms at rest. Vzz is the tensor's principal value of largest size. A coupling is the size of eQVzz/h, for the isotope's tabulated quadrupole moment Q (Stone, IAEA, INDC(NDS)-0833, 2021). A site's number counts its element's sites in the structure's order.", "The gradients are those of the magnetic state, whose order, uneven filling of the orbitals or slight distortion can give a site a gradient or an asymmetry that the structure's symmetry forbids. Where it makes a site's atoms differ, the largest is given. An NQR line leaves out the hyperfine field of that order, which would split it.", "The remaining notes are on the crystal's structure and ground state.", "A non-collinear magnetic order, of which none was calculated, may be lower.", "r²SCAN can give a metal moments that are too large, or that the real one lacks, and can choose the wrong order.", "r²SCAN puts the magnetic metals Cr, Fe and Co too low in energy beside many of their compounds, so this crystal's energy above the hull may be too high."], "caution": "Some of these results are doubtful; see the notes after them.", "values": {"sites": {"Cr1": {"Vzz_1e21_V_per_m2": 1.14, "asymmetry": 0.94, "isotope": "53Cr", "quadrupole_coupling_size_MHz": 4.13, "highest_NQR_line_MHz": 2.35}, "Cr2": {"Vzz_1e21_V_per_m2": 1.34, "asymmetry": 0.96, "isotope": "53Cr", "quadrupole_coupling_size_MHz": 4.86, "highest_NQR_line_MHz": 2.78}, "Zn": {"Vzz_1e21_V_per_m2": -5.61, "asymmetry": 0.21, "isotope": "67Zn", "quadrupole_coupling_size_MHz": 16.5, "highest_NQR_line_MHz": 4.92}, "N": {"Vzz_1e21_V_per_m2": 0.59, "asymmetry": 0.71, "Vzz_axis": "at 58° to its shortest bond (to Cr)", "isotope": "14N", "quadrupole_coupling_size_MHz": 0.291, "highest_NQR_line_MHz": 0.269}}}, "structure": {"cell": {"a": 2.799, "c": 20.33}, "sites": [["Cr", "3a", 0, 0, 0], ["Cr", "3a", 0, 0, 0.216], ["Zn", "3a", 0, 0, 0.4405], ["N", "3a", 0, 0, 0.6081]], "relaxed_in": "r²SCAN", "starting_structure": "a calculated one from the Alexandria database"}, "ground_state": {"method": "r²SCAN", "program": "dft", "energy_above_hull_meV_per_atom": 126, "magnetic_order": "antiferromagnetic"}, "notes_on_the_results": {"notes": ["By Löwdin's projections, N's p orbital along the axis of Vzz holds 1.43 electrons, and the two across it 1.44 each on average. These counts move charge from anions to cations, so they compare only between sites with like neighbours, and to about 0.03 electron. In our tests an imbalance of under 0.2 electron followed the gradient poorly.", "At Cr1, Cr2 and Zn, a coarser mesh of k-points may change the gradient by up to a quarter, or by 0.04 × 10²¹ V/m² where it is small.", "Where the asymmetry is near 1, Vzz's sign and axis say little.", "The remaining notes are on the crystal's structure and ground state.", "In its magnetic order, a distortion strains the crystal by up to 0.9% and shifts atoms by up to 0.06 Å, which is averaged out in the structure that is given."]}, "run_times": {"this_property": ["r²SCAN single point with electric field gradients, 2 runs (16 atoms, spin-polarised): 2.5 min (490 k-points) and 3.2 min (1,008 k-points) on 16 vCPUs (Intel Xeon).", "r²SCAN single point (16 atoms, 490 k-points, spin-polarised): 2.0 min on 16 vCPUs (Intel Xeon).", "Together these used 2.0 vCPU-hours."]}}